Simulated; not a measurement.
{"formula": "CaScF5", "space_group": "C2/c", "property": "Bader charges", "method": {"name": "r²SCAN, with Bader's analysis of the density", "program": "our DFT code", "known_error": "In our tests on over 100 crystals, our DFT code's and VASP's mean charges of an element differed by 0.01 e in the median, and by about 0.3 e at most, in perchlorates, where our DFT code's match a calculation with all the electrons."}, "notes": ["A Bader charge is not an oxidation state: in a salt it's usually smaller, and in an alloy it also counts how the atoms share the space.", "Our own script averages the atoms' charges, and gives any maximum of the density on a bond between two like atoms of a non-metal or metalloid to those atoms.", "The remaining notes are on the crystal's structure and ground state.", "The gap of a halide in r²SCAN is typically 25 to 35% too narrow, by our tests."], "caution": "The crystal's structure or ground state is in some doubt; see the notes after the results.", "values": {"mean_charges_e": {"Ca": 1.72, "Sc": 2.26, "F": -0.79}, "mean_basin_volumes_Å3": {"Ca": 11.9, "Sc": 8.1, "F": 17.2}}, "structure": {"cell": {"a": 9.205, "b": 6.637, "c": 7.815, "beta": 115.12}, "sites": [["Ca", "4e", 0, 0.4584, 0.25], ["Sc", "4a", 0, 0, 0], ["F", "4e", 0, 0.0908, 0.25], ["F", "8f", 0.0127, 0.3007, 0.9672], ["F", "8f", 0.236, 0.0248, 0.6226]], "relaxed_in": "r²SCAN", "starting_structure": "a calculated one from the Open Quantum Materials Database"}, "ground_state": {"method": "r²SCAN", "program": "our DFT code", "energy_above_hull_meV_per_atom": 35, "magnetic_order": "none"}, "notes_on_the_results": {"notes": ["The remaining notes are on the crystal's structure and ground state.", "The crystal's relaxation moved far from the starting structure."]}, "run_times": {"this_property": ["Our DFT code, r²SCAN single point with Bader charges (14 atoms, 192 k-points): 27 s on 4 vCPUs (Intel Xeon)."]}}